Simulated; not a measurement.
{"formula": "CuP4Se4I", "space_group": "Cmce", "property": "lattice thermal conductivity", "of": {"temperature_K": 600}, "method": {"name": "the phonons' Boltzmann equation with three-phonon, four-phonon and isotope scattering, and wave-like tunnelling between branches, on forces from r²SCAN+rVV10", "program": "The DFT code, phono3py 4.13 and FourPhonon 1.3, with our own scripts for the force constants", "known_error": "Our test against measurement left out runs that failed such a check."}, "notes": ["The crystal is taken as perfectly ordered, and any mixing of its elements on one kind of site, as in a solid solution, would usually lower the conductivity, and greatly if their masses differ widely.", "An element's sites are numbered in the order in which the structure lists them.", "Wavevectors q are in the reciprocal axes of the conventional cell.", "The values leave out spin–orbit coupling.", "The remaining notes are on the crystal's structure and ground state.", "r²SCAN+rVV10 puts Cu's and Ag's filled d levels too high, so such a compound's gap is typically 0.6 to 1.1 eV too narrow, and can close."], "caution": "Some of these results are doubtful; see the notes after them.", "values": {"conductivity_W_per_m_K": null}, "structure": {"cell": {"a": 14.77, "b": 11.986, "c": 12.325}, "sites": [["Cu", "8d", 0.0972, 0, 0], ["P", "16g", 0.1085, 0.1476, 0.2586], ["P", "16g", 0.1819, 0.0363, 0.1454], ["Se", "8e", 0.25, 0.4059, 0.25], ["Se", "8f", 0, 0.0226, 0.3102], ["Se", "16g", 0.2028, 0.1492, 0.4061], ["I", "8f", 0, 0.1817, 0.9781]], "relaxed_in": "r²SCAN+rVV10", "starting_structure": "a calculated one from the Materials Project"}, "ground_state": {"method": "r²SCAN+rVV10", "program": "dft", "energy_above_hull_meV_per_atom": 0, "magnetic_order": "none"}, "notes_on_the_results": {"notes": ["The conductivity isn't settled, since much of the heat would pass by tunnelling between modes, which this method overestimates in a crystal of weakly bound layers, chains or molecules.", "The solution itself came to 0.51 W/(m K), as a mean over directions. That and the figures below may be far off, and count as no values. The force constants were fitted to the forces in 36 randomly displaced supercells, with Born charges found by perturbation theory with r²SCAN.", "By direction, the solution came to 0.79 W/(m K) along a, 0.26 along b and 0.49 along c. The lowest isn't settled, since much of it is tunnelling between modes, which this method overestimates across weakly bound layers or chains.", "The heat capacity is 1.48 MJ/(m³ K). In displacements as large as classical thermal motion's, the cubic forces are 23% of the harmonic ones. The strongest bonds set that figure, which says little of a loosely held atom. Over all the modes, most of which carry little heat, the phonons' widths are on average 4.6% of their frequencies, and would be 2.3% without four-phonon scattering. Four-phonon collisions make 21% of the scattering of those that carry the heat.", "Half of the heat is carried by phonons below 28 cm⁻¹, and nine tenths below 114, in a spectrum that reaches 444 and whose widest gap runs from 255 to 313. Half is carried by free paths of over 6.1 nm, in modes that hold 0.96% of the heat capacity. Half is carried by phonons that are faster than 1.3 km/s, and half by those that live longer than 5.0 ps. These medians follow whichever modes still carry the heat, so more scattering can raise them.", "By frequency, in steps of 20 cm⁻¹ from zero, the shares of the heat are 37, 26, 10, 10, 4, 5, 2 and 2%, with 4% above 160. By branch, counted from the lowest at each wavevector, the first 6 carry 18, 27, 8, 3, 3 and 2%, and the other 114 together 40%.", "These are the 8 modes with the largest shares of the heat on this mesh of 150 wavevectors, each with its number of equivalent wavevectors, its frequency, speed and lifetime, and their joint share: branch 2 at q = (0, 0, 1/5), ×2, 10 cm⁻¹, 1.9 km/s, 53 ps, 4.2%; branch 2 at q = (1/3, 0, 0), ×2, 14 cm⁻¹, 1.9 km/s, 27 ps, 3.2%; branch 2 at q = (1/3, 0, 1/5), ×4, 20 cm⁻¹, 1.9 km/s, 17 ps, 3.1%; branch 2 at q = (1/3, 1/5, 0), ×4, 17 cm⁻¹, 1.8 km/s, 17 ps, 2.7%; branch 2 at q = (0, 1/5, 1/5), ×4, 13 cm⁻¹, 1.7 km/s, 22 ps, 2.6%; branch 2 at q = (1/3, 1/5, 1/5), ×8, 22 cm⁻¹, 1.7 km/s, 8.9 ps, 2.2%; branch 3 at q = (0, 1/5, 0), ×2, 10 cm⁻¹, 1.9 km/s, 27 ps, 2.1%; branch 1 at q = (1/3, 1/5, 1/5), ×8, 15 cm⁻¹, 1.4 km/s, 11 ps, 2.0%. The modes nearest Γ also stand for the longer waves that the mesh misses, so their shares, and those of the lowest frequencies, depend on the mesh. The four-phonon rates are sampled at random, so the lifetime and share of a mode that is scattered mostly that way can be far off.", "It would be 23% higher without four-phonon scattering, the same with one isotope of each element, and the same by relaxation times, which treat every collision as resisting the flow. Tunnelling between modes gives 32% of it, or 0.17 W/(m K), which is left out of the shares of the heat above. Our own correction for the longest sound waves, which phono3py's mesh samples poorly, gives 10% of the conductivity. In grains of 100 nm, whose walls scatter every phonon, it is 0.46 W/(m K), or 90% as much. That includes 0.17 W/(m K) of tunnelling, which was calculated again with the walls' scattering added to the modes' widths. Of the heat in those grains, tunnelling aside, half is carried below 32 cm⁻¹ and nine tenths below 116, and the lowest three branches carry 46%. Tunnelling isn't calculated again for the mean values without four-phonon scattering and with one isotope of each element, but is held at 0.17 W/(m K).", "By the fitted force constants, the lowest optical mode at Γ is 24 cm⁻¹, with 54% of its kinetic energy on Se (23% on Se3 and 23% on Se1), 24% on I and 14% on P; and the lowest mode of the waves that double the cell, at q = (0, 0, 1/2), is 19 cm⁻¹, moving the atoms mostly along b, with 48% of its kinetic energy on Se (24% on Se3 and 12% on Se1), 23% on I, 18% on P and 11% on Cu. Under 40 cm⁻¹ the fit can be off by tens of cm⁻¹, and can hide a weak instability. A mode can be low because its atoms are heavy, so these shares needn't show which atom is held most loosely.", "At 600 K its phonons are strongly damped. Heat then also shifts their frequencies, which is left out, and can change the value by a third or more.", "A separate calculation of its harmonic spectrum, by frozen waves, found no imaginary mode at its own wavevectors."]}, "run_times": {"this_property": ["Drawing of randomly displaced supercells: 3 s on 4 vCPUs (AMD EPYC).", "r²SCAN+rVV10 single point, 40 runs: from 19 s (120 atoms, 2 k-points) to 2.5 min (200 atoms, 4 k-points) on 16 vCPUs, summing to 50 min.", "r²SCAN DFPT permittivity and Born charges with their ground state (40 atoms, 16 k-points, further k-points of its own for the field's response): 7.6 min on 4 vCPUs (Intel Xeon Platinum 8488C).", "phono3py and FourPhonon, phonon Boltzmann transport with three-phonon scattering and randomly sampled four-phonon processes, after a fit of force constants to given forces (40 atoms, 150 three-phonon q-points): 5.6 min on 16 vCPUs (AMD EPYC).", "Together these used 15 vCPU-hours."]}}